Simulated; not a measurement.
{"formula": "Zr3CoIr2Al3", "space_group": "P-62m", "property": "plasma frequency and Fermi velocity", "method": {"name": "r²SCAN", "program": "The DFT code and BoltzTraP2 26.3.1", "known_error": "In our tests on 28 metals, its plasma frequencies missed the measured ones by 13% in the median and were mostly too high, most of all in the magnets Fe and FeSn, at 1.7 and 2.6 times the measured."}, "notes": ["BoltzTraP2 interpolated the bands from 2226 irreducible k-points. The sums over the Fermi surface are at 300 K, without spin–orbit coupling. The plasma frequency is Drude's, unscreened. All electrons are taken to have one mean free path λ, which isn't calculated. Correlations that make electrons heavier are left out.", "These are the figures of the magnetic order that is given, and can change much with that order.", "The remaining notes are on the crystal's structure and ground state.", "r²SCAN puts the magnetic metals Cr, Fe and Co too low in energy beside many of their compounds, so one that has been made can seem unstable, most of all where that element is among its competing phases.", "r²SCAN can give a metal moments that are too large, or that the real one lacks, and can choose the wrong order."], "values": {"plasma_frequency_eV": 2.88, "rms_fermi_velocity_1e5_m_per_s": 3.52, "resistivity_times_mean_free_path_1e-16_ohm_m2": 24.3, "lowest_plasma_frequency_eV": 2.17, "highest_plasma_frequency_eV": 3.94, "resistivity_times_mean_free_path_along_best_axis_1e-16_ohm_m2": 16.3, "resistivity_times_mean_free_path_along_worst_axis_1e-16_ohm_m2": 32.2}, "structure": {"cell": {"a": 7.078, "c": 3.477}, "sites": [["Zr", "3f", 0.403, 0, 0], ["Co", "1a", 0, 0, 0], ["Ir", "2d", "1/3", "2/3", 0.5], ["Al", "3g", 0.7545, 0, 0.5]], "relaxed_in": "r²SCAN", "starting_structure": "a calculated one from the Open Quantum Materials Database"}, "ground_state": {"method": "r²SCAN", "program": "dft", "energy_above_hull_meV_per_atom": 55, "magnetic_order": "antiferromagnetic"}, "notes_on_the_results": {"notes": ["The plasma frequency is 2.17 eV in the ab plane and 3.94 along c, with a root mean square of 2.88. On their own k-mesh, these sums have 0.43 states per eV and atom at the Fermi level.", "The resistivity times λ is 32.2 × 10⁻¹⁶ Ω m² in the ab plane and 16.3 along c, with a harmonic mean of 24.3."]}, "run_times": {"this_property": ["r²SCAN single point with band energies, 14 runs (18 atoms, 384 k-points, spin-polarised): from 2.6 min (bands at 48 k-points) to 6.3 min (bands at 398 k-points) on 16 vCPUs (AMD EPYC), summing to 49 min.", "BoltzTraP2, band interpolation and Boltzmann transport, 5 runs (18 atoms): from 6 s (14 bands, 48 irreducible k-points) to 38 s (16 bands, 2,226 irreducible k-points) on 4 vCPUs (AMD EPYC), summing to 66 s.", "Together these used 13 vCPU-hours."]}}